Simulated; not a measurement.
{"formula": "Rb3Ce3NpS8", "space_group": "R-3m", "property": "effective masses", "method": {"name": "r²SCAN+rVV10 without spin–orbit coupling or phonons, as the bare bands' conductivity masses, averaged over each edge's carriers at 300 K", "program": "The DFT code and BoltzTraP2 26.3.1"}, "notes": ["A carrier's mass is the harmonic mean over directions.", "The distance to the next band is the least at one k-point, among the states within 0.1 eV of the edge.", "A density-of-states mass is that of one band with both spins which would hold as many carriers.", "The moments are held in their order, which a real crystal may have lost at 300 K. Another order, even of nearly the same energy, can halve or double a heavy mass.", "Values are capped at 50 mₑ. A heavier mass is only rough, and the interpolation's noise can make it far too light.", "In reality an actinide's 5f bands are much changed by spin–orbit coupling and by correlation, which are left out, so the figures for any edge that is made of them are only a rough guide.", "Coordinates of k are in the reciprocal axes of the conventional cell.", "The remaining notes are on the crystal's structure and ground state.", "r²SCAN leaves the 4f electron of trivalent Ce at the Fermi level, which can make an insulator a metal. A partly filled 4f shell has several states in r²SCAN, and a calculation can end in one that is up to 0.1 eV per atom above the lowest.", "A partly filled 5f shell has several states in r²SCAN, and a calculation can end in one that is up to 0.1 eV per atom above the lowest, with another gap and another ranking of the magnetic orders.", "The ground state's moments on neptunium are the spins alone, without the orbital moments that spin–orbit coupling brings. The real moments on neptunium, and their order, may be quite different, or they may vanish.", "r²SCAN puts the filled 5f levels of neptunium too high and the empty ones too low, so the real gap may be much wider than r²SCAN's.", "The ground state's two gaps alone don't show whether spin–orbit coupling has inverted the bands.", "r²SCAN+rVV10 can choose the wrong magnetic order, or give one to a crystal that really has none."], "caution": "Some of these results are doubtful; see the notes after them.", "values": {"electron_mass_mₑ": 7.9, "electron_masses_by_direction_mₑ": {"in the ab plane": 5.3, "along c": "over 50"}, "electron_density_of_states_mass_mₑ": 9.3, "effective_density_of_conduction_states_at_300_K_per_cm3": 7.1e+20, "conduction_bottom_at": "zone-boundary point k = (0, 0.5, 1)", "distance_to_the_next_conduction_band_of_its_spin_eV": 0.0, "distance_to_the_conduction_bottom_of_the_other_spin_eV": 0.77, "hole_mass_mₑ": "over 50", "hole_masses_by_direction_mₑ": {"in the ab plane": "over 50", "along c": "over 50"}, "hole_density_of_states_mass_mₑ": 21, "effective_density_of_valence_states_at_300_K_per_cm3": 2.3e+21, "valence_top_at": "zone-boundary point k = (0, 0.5, 1)", "distance_to_the_next_valence_band_of_its_spin_eV": 0.0, "distance_to_the_valence_top_of_the_other_spin_eV": 2.02}, "structure": {"cell": {"a": 8.361, "c": 23.046}, "sites": [["Rb", "9d", 0.5, 0, 0.5], ["Ce", "9e", 0.5, 0, 0], ["Np", "3a", 0, 0, 0], ["S", "6c", 0, 0, 0.2674], ["S", "18h", 0.1593, 0.8407, 0.0632]], "relaxed_in": "r²SCAN+rVV10", "starting_structure": "a calculated one from the Alexandria database"}, "ground_state": {"method": "r²SCAN+rVV10", "program": "dft", "energy_above_hull_meV_per_atom": 18, "magnetic_order": "ferromagnetic", "kind_of_order_is_decided_in_this_method": false}, "notes_on_the_results": {"notes": ["Spin–orbit coupling, which is left out, takes much of r²SCAN+rVV10's gap, so the real masses may be far from these, and even several times lighter.", "Electrons, whose edge lies at the zone-boundary point k = (0, 0.5, 1): 5.27 mₑ in the ab plane and over 2400 along c, with a harmonic mean of 7.89. Their density-of-states mass, that of one band with both spins which would hold as many carriers as all their valleys do, is 9.28 mₑ. At the edge's own wavevector, the next band of its spin lies 0.13 eV higher. Among the states within 0.1 eV of the edge, that vertical distance falls to zero. The other spin's edge lies about 0.77 eV higher.", "The valence band comes within 0.02 eV of its top at the zone-boundary point k = (0, 0.5, 1) too.", "Holes, whose edge lies at the zone-boundary point k = (0, 0.5, 1): 65 mₑ in the ab plane and 3300 along c, with a harmonic mean of 97. Their band comes within 0.02 eV of that edge at the zone-boundary point k = (0, 0.5, 1), where the gap counts as direct. Their density-of-states mass, that of one band with both spins which would hold as many carriers as all their valleys do, is 20.6 mₑ. At the edge's own wavevector, the next band of its spin lies 0.08 eV lower. Among the states within 0.1 eV of the edge, that vertical distance falls to zero. The other spin's edge lies about 2.02 eV lower.", "The gap of these bands, 0.16 eV, is well under HSE06's, 2.44, so their edges may be other states than the real ones, or have other shapes.", "The conduction band may be cerium's 4f, which r²SCAN misplaces."], "on_the_method": {"known_error": "We have no test on magnets or on bands as narrow as its electrons' and holes', whose masses depend strongly on the functional, and whose real carriers often hop as small polarons."}}, "run_times": {"this_property": ["r²SCAN+rVV10 single point with band energies, 5 runs (15 atoms, 256 k-points, spin-polarised): from 2.8 min (bands at 37 k-points) to 6.1 min (bands at 320 k-points) on 16 vCPUs, summing to 25 min.", "BoltzTraP2, band interpolation and Boltzmann transport (15 atoms, 7 bands, 356 irreducible k-points): 3 s on 4 vCPUs (AMD EPYC).", "Together these used 6.7 vCPU-hours."]}}